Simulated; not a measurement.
{"material": "Cu₇In₃ with Co on 3 of 28 Cu sites", "family": "alloyed compounds of solder joints and wire bonds", "design": {"compound": "Cu7In3", "pad_additive": "Co", "pad_percent": 10, "solder_additive": "none", "solder_percent": 30}, "method": "r²SCAN with PAW at 550 eV and 0.25 eV of Methfessel–Paxton smearing, on a k-mesh that stands for a block about 54 Å wide (80 Å for cells of up to eight atoms). The cell and atoms are relaxed within their starting symmetry, from a measured structure or a listed one that a learned potential may have relaxed. Additives sit where the learned potential PET-MAD, by relaxing candidates, finds them lowest. The elements and rivals were relaxed beforehand in the same way. Where a crystal has no moments and its bands overlap by under 0.4 eV, its gap is given too, in r²SCAN and HSE06, without spin–orbit coupling.", "check_against_measurements": {"summary": "For plain compounds the change of volume passed its check against diffraction, where differences between two missed by 1.6 percentage points (root mean square, 106 crystals), or 2.1 for those of Fe and Co (19). So did an additive's effect on it in alloys without Fe or Co, missing by 0.8 in 10 series. The heat was compared with calorimetry on 52 crystals, and on 11 additions, whose effects it missed by 3.7 kJ for each mole of atoms, against a bar of 2.5, and the energy above rivals is unchecked.", "properties": {"change of volume": {"bar": "missed, with an error in an additive's effect of 1.01 percentage points in alloys with Fe or Co, the only ones that missed, against a bar of 1 and 1.7 for predicting no change", "least_change_taken_as_resolved": "2.2 percentage points"}, "heat of reaction": {"bar": "missed, with an error in a change of 11 kJ for each mole of atoms, against a bar of 8 and 27 for predicting no change", "least_change_taken_as_resolved": "11.1 kJ/mol of atoms"}}}, "no_result": "The crystal did not come to rest.", "run_times": ["search of arrangements with the learned potential PET-MAD (40 atoms): 107 s on 16 vCPUs (Intel Xeon).", "r²SCAN relaxation of the cell (40 atoms): 5,060 s on 16 vCPUs (Intel Xeon).", "r²SCAN relaxation of the cell, 2 runs (40 atoms): 15,437 to 17,006 s each on 60 vCPUs (Intel Xeon)."]}